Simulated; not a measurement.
{"formula": "Ca2InSbO6", "space_group": "P2_1/c", "property": "lattice thermal conductivity", "of": {"temperature_K": 600}, "method": {"name": "the phonons' Boltzmann equation with three-phonon, four-phonon and isotope scattering, and wave-like tunnelling between branches, on forces from r²SCAN", "program": "The DFT code, phono3py 4.13 and FourPhonon 1.3, with our own scripts for the force constants", "known_error": "In our test of r²SCAN near 300 K on 7 crystals with such strongly damped phonons, it was typically a factor of 1.4 from the measured value, and mostly too low."}, "notes": ["The crystal is taken as perfectly ordered, and any mixing of its elements on one kind of site, as in a solid solution, would usually lower the conductivity, and greatly if their masses differ widely.", "The conductivity is a mean over directions, for the perfect lattice as it is at 0 K, whether or not that survives to this temperature.", "The force constants were fitted to the forces in 70 randomly displaced supercells, with Born charges found by perturbation theory with r²SCAN.", "The strongest bonds set the cubic forces' share, which says little of a loosely held atom.", "The carriers' medians are weighted by the heat that each mode carries, and that of the free path needn't be the product of the other two. These medians follow whichever modes still carry the heat, so more scattering can raise them.", "Branches are counted from the lowest at each wavevector.", "The phonons' mesh has 315 wavevectors, and a listed mode's share of the heat is that of all its equivalent wavevectors together. The modes nearest Γ also stand for the longer waves that the mesh misses, so their shares, and those of the lowest frequencies, depend on the mesh. The four-phonon rates are sampled at random, so the lifetime and share of a mode that is scattered mostly that way can be far off.", "Tunnelling between branches is in the conductivity, and is left out of the shares of the heat and of the medians.", "An element's sites are numbered in the order in which the structure lists them.", "Wavevectors q are in the reciprocal axes of the conventional cell.", "The values leave out spin–orbit coupling.", "The remaining notes are on the crystal's structure and ground state.", "The gap in r²SCAN is typically 20 to 30% too narrow, by our tests."], "caution": "Some of these results are doubtful; see the notes after them.", "values": {"conductivity_W_per_m_K": 2.7, "conductivity_by_axis_W_per_m_K": {"a": 2.7, "b": 2.7, "c": 2.8}, "isotopically_pure_conductivity_W_per_m_K": 2.7, "conductivity_in_100_nm_grains_W_per_m_K": 2.3, "conductivity_by_axis_within_one_100_nm_grain_W_per_m_K": {"a": 2.3, "b": 2.3, "c": 2.4}, "frequency_below_which_heat_is_carried_in_100_nm_grains_cm-1": {"50%": 78, "90%": 385}, "percent_of_heat_by_the_lowest_three_branches_in_100_nm_grains": 67, "lattice_thermal_diffusivity_mm2_per_s": 0.87, "isochoric_heat_capacity_MJ_per_m3_K": 3.1, "heat_carriers": {"median_free_path_nm": 16, "median_speed_km_per_s": 3.5, "median_lifetime_ps": 3.6, "percent_of_heat_capacity_that_carries_half_the_heat": 0.43}, "frequency_below_which_heat_is_carried_cm-1": {"50%": 66, "90%": 297}, "percent_of_heat_by_frequency_cm-1": {"0 to 100": 72, "100 to 200": 13, "200 to 300": 5, "300 to 400": 2, "400 to 500": 2, "500 to 600": 4, "over 600": 2}, "percent_of_heat_by_branch": {"1": 24, "2": 23, "3": 27, "4": 3, "5": 1, "6": 1, "7 to 60": 22}, "modes_that_carry_the_most_heat": [{"branch": 3, "at": "q = (0, 1/7, 0)", "equivalent_wavevectors": 2, "frequency_cm-1": 59, "speed_km_per_s": 6.9, "lifetime_ps": 7.8, "percent_of_heat": 4.0}, {"branch": 3, "at": "q = (0, 0, 1/5)", "equivalent_wavevectors": 2, "frequency_cm-1": 57, "speed_km_per_s": 6.6, "lifetime_ps": 8.5, "percent_of_heat": 3.6}, {"branch": 3, "at": "q = (1/9, 0, −1/5)", "equivalent_wavevectors": 2, "frequency_cm-1": 51, "speed_km_per_s": 6.4, "lifetime_ps": 9.5, "percent_of_heat": 3.5}, {"branch": 3, "at": "q = (1/9, 0, 0)", "equivalent_wavevectors": 2, "frequency_cm-1": 55, "speed_km_per_s": 6.5, "lifetime_ps": 8.2, "percent_of_heat": 3.3}, {"branch": 3, "at": "q = (0, 1/7, 1/5)", "equivalent_wavevectors": 4, "frequency_cm-1": 82, "speed_km_per_s": 6.5, "lifetime_ps": 4.0, "percent_of_heat": 2.9}, {"branch": 3, "at": "q = (1/9, 1/7, 0)", "equivalent_wavevectors": 4, "frequency_cm-1": 79, "speed_km_per_s": 6.3, "lifetime_ps": 3.6, "percent_of_heat": 2.4}, {"branch": 1, "at": "q = (1/9, 0, 0)", "equivalent_wavevectors": 2, "frequency_cm-1": 30, "speed_km_per_s": 3.7, "lifetime_ps": 17, "percent_of_heat": 2.2}, {"branch": 3, "at": "q = (1/9, 1/7, −1/5)", "equivalent_wavevectors": 4, "frequency_cm-1": 78, "speed_km_per_s": 6.5, "lifetime_ps": 3.0, "percent_of_heat": 2.2}], "heat_capacity_weighted_anharmonic_linewidth_percent_of_frequency": 5.7, "that_linewidth_without_four_phonon_scattering_percent": 3.7, "cubic_forces_at_classical_thermal_displacements_percent_of_harmonic": 22, "four_phonon_percent_of_heat_carrying_phonons_scattering": 20, "tunnelling_percent_of_conductivity": 28}, "structure": {"cell": {"a": 5.521, "b": 5.712, "c": 9.638, "beta": 124.82}, "sites": [["Ca", "4e", 0.2336, 0.0548, 0.7485], ["In", "2a", 0, 0, 0], ["Sb", "2d", 0.5, 0, 0.5], ["O", "4e", 0.1559, 0.1899, 0.4479], ["O", "4e", 0.2557, 0.7121, 0.4407], ["O", "4e", 0.3677, 0.0422, 0.2613]], "relaxed_in": "r²SCAN", "starting_structure": "a calculated one from the Open Quantum Materials Database"}, "ground_state": {"method": "r²SCAN", "program": "dft", "energy_above_hull_meV_per_atom": 0, "magnetic_order": "none"}, "notes_on_the_results": {"notes": ["The conductivity would be 24% higher without four-phonon scattering, and unchanged in the relaxation-time approximation.", "Our own correction for the longest sound waves, which phono3py's mesh samples poorly, gives 13% of the conductivity.", "The grains' walls are taken to scatter every phonon. The conductivity in grains includes 0.76 W/(m K) of tunnelling, which was calculated again with the walls' scattering added to the modes' widths. The values by axis within one grain include tunnelling.", "Tunnelling isn't calculated again for the mean values without four-phonon scattering and with one isotope of each element, but is held at 0.76 W/(m K).", "By the fitted force constants, the lowest optical mode at Γ is 100 cm⁻¹, with 34% of its kinetic energy on Sb, 31% on O (17% on O1 and 13% on O2), 21% on In and 14% on Ca; and the lowest mode of the waves that double the cell, at q = (0, 0, 1/2), is 71 cm⁻¹, moving the atoms mostly along a, with 30% of its kinetic energy on In, 29% on Sb, 24% on O and 17% on Ca. A mode can be low because its atoms are heavy, so these shares needn't show which atom is held most loosely.", "At 600 K its phonons are strongly damped. Heat then also shifts their frequencies, which is left out, and can change the value by a third or more.", "A separate calculation of its harmonic spectrum, by frozen waves, found no imaginary mode at its own wavevectors."]}, "run_times": {"this_property": ["Drawing of randomly displaced supercells: 2 s on 4 vCPUs (AMD EPYC).", "r²SCAN single point, 74 runs: from 6 s (60 atoms, 6 k-points) to 26 s (100 atoms, 2×2×2 k-mesh) on 16 vCPUs (AMD EPYC), summing to 14 min.", "r²SCAN DFPT permittivity and Born charges with their ground state (20 atoms, 36 k-points, further k-points of its own for the field's response): 19 s on 16 vCPUs (AMD EPYC).", "phono3py and FourPhonon, phonon Boltzmann transport with three-phonon scattering and randomly sampled four-phonon processes, after a fit of force constants to given forces (20 atoms, 315 three-phonon q-points): 8.2 min on 16 vCPUs (AMD EPYC).", "Together these used 6.1 vCPU-hours."]}}